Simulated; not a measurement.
{"formula": "Sr2MgZn5", "space_group": "Cmcm", "property": "Bader charges", "method": {"name": "r²SCAN, with Bader's analysis of the density", "program": "our DFT code", "known_error": "In our tests on over 100 crystals, our DFT code's and VASP's mean charges of an element differed by 0.01 e in the median, and by about 0.3 e at most, in perchlorates, where our DFT code's match a calculation with all the electrons."}, "notes": ["Sites are numbered by element in the order of the structure's list, and are given only where an element's atoms differ by 0.05 e or more.", "A Bader charge is not an oxidation state: in a salt it's usually smaller, and in an alloy it also counts how the atoms share the space.", "Our own script averages the atoms' charges, and gives any maximum of the density on a bond between two like atoms of a non-metal or metalloid to those atoms.", "Electrons between the atoms, as in an electride, count as an atom's unless the density has a maximum there."], "structure": {"cell": {"a": 4.535, "b": 17.172, "c": 9.445}, "sites": [["Sr", "4a", 0, 0, 0], ["Sr", "4c", 0, 0.2075, 0.25], ["Mg", "4c", 0, 0.5606, 0.25], ["Zn", "4c", 0, 0.3969, 0.25], ["Zn", "8f", 0, 0.1808, 0.6127], ["Zn", "8f", 0, 0.3443, 0.5084]], "relaxed_in": "r²SCAN", "starting_structure": "a calculated one from the Alexandria database"}, "values": {"mean_charges_e": {"Sr": 1.3, "Mg": 0.63, "Zn": -0.64}, "charges_of_unlike_sites_e": {"Zn1": -0.72, "Zn2": -0.38, "Zn3": -0.88}, "mean_basin_volumes_Å3": {"Sr": 20.7, "Mg": 19.0, "Zn": 24.7}}, "ground_state": {"method": "r²SCAN", "program": "our DFT code", "energy_above_hull_meV_per_atom": 73, "magnetic_order": "none"}, "run_times": {"this_property": ["Our DFT code, r²SCAN single point with Bader charges (16 atoms, 270 k-points): 22 s on 16 vCPUs (AMD EPYC)."]}}